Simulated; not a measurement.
{"formula": "FeC6H2O4N2·2H2O", "space_group": "P-1", "property": "effective masses", "method": {"name": "r²SCAN+rVV10 without spin–orbit coupling or phonons, as the bare bands' conductivity masses, averaged over each edge's carriers at 300 K", "program": "The DFT code and BoltzTraP2 26.3.1", "known_error": "We have no test on magnets or on bands as narrow as its holes', whose masses depend strongly on the functional, and whose real carriers often hop as small polarons."}, "notes": ["A carrier's mass is the harmonic mean over directions.", "The distance to the next band is the least at one k-point, among the states within 0.1 eV of the edge.", "The moments are held in their order, which a real crystal may have lost at 300 K. Another order, even of nearly the same energy, can halve or double a heavy mass.", "Values are capped at 50 mₑ. A heavier mass is only rough, and the interpolation's noise can make it far too light.", "The remaining notes are on the crystal's structure and ground state.", "Without a U, the gap in r²SCAN+rVV10 of a compound with moments on an open d shell can be several times too narrow.", "r²SCAN+rVV10 can choose the wrong magnetic order, or give one to a crystal that really has none."], "caution": "Some of these results are doubtful; see the notes after them.", "structure": {"cell": {"a": 4.98, "b": 6.353, "c": 6.96, "alpha": 99.25, "beta": 103.41, "gamma": 111.9}, "sites": [["Fe", "1a", 0, 0, 0], ["C", "2i", 0.0964, 0.875, 0.3841], ["C", "2i", 0.1072, 0.8574, 0.5809], ["C", "2i", 0.2172, 0.7448, 0.2549], ["O", "2i", 0.1936, 0.7762, 0.0751], ["O", "2i", 0.3356, 0.6231, 0.328], ["O", "2i", 0.4326, 0.2899, 0.125], ["N", "2i", 0.0126, 0.9833, 0.6994], ["H", "2i", 0.2004, 0.7451, 0.6443], ["H", "2i", 0.4207, 0.6856, 0.9508], ["H", "2i", 0.4298, 0.4375, 0.1955]], "relaxed_in": "r²SCAN+rVV10", "starting_structure": "a measured one from the Crystallography Open Database"}, "values": {"electron_mass_mₑ": 0.98, "electron_masses_by_direction_mₑ": {"at 11° from c": 0.49, "at 25° from [1−10]": 1.5, "at 15° from the normal to the ac plane": 2.9}, "electron_density_of_states_mass_mₑ": 1.2, "effective_density_of_conduction_states_at_300_K_per_cm3": 3.1e+19, "distance_to_the_next_conduction_band_of_its_spin_eV": 0.58, "hole_mass_mₑ": 7.2, "hole_masses_by_direction_mₑ": {"at 4° from c": 2.8, "at 10° from a": 22, "at 2° from the normal to the ac plane": "over 50"}, "hole_density_of_states_mass_mₑ": 8.9, "effective_density_of_valence_states_at_300_K_per_cm3": 6.7e+20, "distance_to_the_next_valence_band_of_its_spin_eV": 1.05}, "ground_state": {"method": "r²SCAN+rVV10", "program": "dft", "energy_above_hull_meV_per_atom": 147, "magnetic_order": "antiferromagnetic"}, "notes_on_the_results": {"notes": ["Holes: 2.75 mₑ at 4° from c, 21.9 at 10° from a and 210 at 2° from the normal to the ac plane, with a harmonic mean of 7.24. Their density-of-states mass, with all bands and valleys, is 8.92 mₑ. At the edge's own wavevector, the next band of its spin lies 1.23 eV lower. Among the states within 0.1 eV of the edge, that vertical distance falls to about 1.05 eV.", "The gap of these bands, 0.29 eV, is well under HSE06's, 1.21, but HSE06 can overstate the gaps of such compounds, so either may be the nearer.", "The real crystal may be a metal, without these band edges.", "The magnetic cell is twice as large as the crystal's primitive cell. That folds the bands, so the next band can be the same one, brought from another wavevector.", "The remaining notes are on the crystal's structure and ground state.", "Its volume ends 8% smaller than in the measured structure from which it began. The calculation leaves out thermal and zero-point expansion."]}, "run_times": {"this_property": ["r²SCAN+rVV10 single point with band energies, 5 runs (42 atoms, 280 k-points, spin-polarised): from 60 s (bands at 88 k-points) to 1.9 min (bands at 320 k-points) on 16 vCPUs (AMD EPYC), summing to 7.9 min.", "BoltzTraP2, band interpolation and Boltzmann transport (42 atoms, 4 bands, 602 irreducible k-points): 8 s on 4 vCPUs (AMD EPYC).", "Together these used 2.1 vCPU-hours."]}}